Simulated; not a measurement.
{"formula": "Ni8Cu", "space_group": "I4/mmm", "property": "magnetic ground state among collinear orders", "method": {"name": "r²SCAN", "program": "dft", "known_error": "On metals of V to Ni other than oxides and halides in our tests, it told rightly whether a magnet has a net moment or is an antiferromagnet in 82 of 96, made strong magnets' net moments 14% too large on average, and gave moments to 13 of 22 that have no magnetic order. Its competing phases and elements may have used any of our builds. Put on one zero, their energies agreed within 0.13 meV per atom in nine of ten, but about one magnetic run in fifty ended in another state."}, "notes": ["The moments are spins alone, and a site's is that within a sphere whose radius is about 0.4 of its atom's shortest bond.", "A label such as Ni1 counts that element's sites, in the structure's order.", "Moments that are too large can reverse the polarisation's sign, as they do in iron.", "In our tests r²SCAN made most magnetic metals' net moments too large, a few by over half. A weak moment can be several times too large, and even a large one may not be real."], "caution": "Some of these results are doubtful; see the notes after them.", "values": {"magnetic_order": "ferromagnetic", "kind_of_order_is_decided_in_this_method": true, "net_moment_μB_per_formula_unit": 5.66, "magnetisation_T": 0.69, "site_moments_μB": {"Ni1": 0.77, "Ni2": 0.76, "Cu": 0.04}, "spin_polarisation_at_fermi_level_percent": -79, "list_of_orders": [{"order": "parallel spins", "energy_meV_per_magnetic_atom": 0}, {"order": "spins opposed in half of the Ni1–Ni1 pairs at 2.43 Å, half of the Ni1–Ni2 pairs at 2.45 Å and none of the Ni2–Ni2 pairs at 3.50 Å (0.5 to 0.9 μB on Ni)", "energy_meV_per_magnetic_atom": 51}, {"order": "spins opposed in all of the Ni2–Ni2 pairs at 3.50 Å (0.8 μB on only half of the Ni)", "energy_meV_per_magnetic_atom": 61}, {"order": "spins opposed in all of the Ni1–Ni1 pairs at 2.43 Å, all of the Ni1–Ni2 pairs at 2.45 Å and none of the Ni2–Ni2 pairs at 3.50 Å (0.3 to 0.6 μB on Ni)", "energy_meV_per_magnetic_atom": 74}]}, "structure": {"cell": {"a": 7.401, "c": 3.483}, "sites": [["Ni", "8h", 0.3311, 0.3311, 0], ["Ni", "8i", 0.3348, 0, 0], ["Cu", "2a", 0, 0, 0]], "relaxed_in": "r²SCAN", "starting_structure": "a calculated one from the Alexandria database"}, "ground_state": {"method": "r²SCAN", "program": "dft", "energy_above_hull_meV_per_atom": 30}, "notes_on_the_results": {"notes": ["By their coarse meshes of k-points, the list's energies can be several meV off.", "The polarisation is averaged over about 0.1 eV, and is negative since it favours the minority spin.", "This is the lowest state found from 11 collinear starts. The list's distances and energies, per Ni, are from rougher runs with fewer k-points, on the structure relaxed from parallel spins. With the two compared states relaxed and with the full k-points, the best other state lies 50 meV per Ni higher. The list leaves out further states, from +68 up."]}}